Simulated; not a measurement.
{"formula": "SrF3", "space_group": "P2_1/m", "property": "magnetocrystalline anisotropy and orbital moments", "method": {"name": "r²SCAN with spin–orbit coupling, by second variation with a local stand-in for r²SCAN's exchange–correlation kernel in the spins' response", "program": "dft", "known_error": "Our tests hardly cover such a crystal, and so don't give its error."}, "notes": ["Orbital moments are means over a site's atoms, within atomic spheres, in second variation, and positive where parallel to the atom's spin.", "The finest k-mesh has 400 points, with 128 empty bands and a smearing of 0.05 eV.", "The anisotropy is for 0 K, and includes the dipolar energy. We haven't tested the orbital moments against measurements.", "The remaining notes are on the crystal's structure and ground state.", "Where the moments lie on non-metals, the gap in r²SCAN can be far narrower than a hybrid functional's.", "r²SCAN can choose the wrong magnetic order, or give one to a crystal that really has none."], "caution": "Some of these results are doubtful; see the notes after them.", "values": {"anisotropy_constant_MJ_per_m3": 0.031, "anisotropy_energy_meV_per_magnetic_atom": 0.0054, "easy_axis": "[1 0 −0.05]", "hard_axis": "b", "direction_is_clear_of_the_known_error": false, "orbital_moments_μB": {"spins along [1 0 −0.05]": {"F1": 0.0, "F2": 0.0}, "spins along [0.23 0 1]": {"F1": 0.003, "F2": 0.004}}}, "structure": {"cell": {"a": 4.307, "b": 4.158, "c": 6.255, "beta": 94.63}, "sites": [["Sr", "2e", 0.2259, 0.25, 0.2834], ["F", "2e", 0.0874, 0.25, 0.8717], ["F", "2e", 0.5362, 0.25, 0.8744], ["F", "2e", 0.747, 0.25, 0.4673]], "relaxed_in": "r²SCAN", "starting_structure": "a calculated one from the Materials Project"}, "ground_state": {"method": "r²SCAN", "program": "dft", "energy_above_hull_meV_per_atom": 48, "magnetic_order": "antiferromagnetic"}, "notes_on_the_results": {"notes": ["In the calculated order, spins are parallel out to 1.93 Å, and opposed in all of the F1–F2 pairs at 2.37 Å and in all of the F2–F2 pairs at 2.64 Å. An element's sites are numbered as they come in the structure. The real crystal's pattern can be another.", "These values may be far off, even in sign, since it is an insulator in which F's moment isn't that of a d shell.", "Spin–orbit coupling is added to the collinear state by second variation. In r²SCAN the spin moments within atomic spheres are F1 ±0.40, F2 ±0.46 μB. Without spin–orbit coupling, and on a rough k-mesh, the gap is about 2.0 eV.", "The easiest direction comes out as [1 0 −0.05]. Spins along [0.23 0 1] cost 0.0054 meV per magnetic atom more, and along b, the hardest, 0.0056. The barrier between the first two is K = 0.0307 MJ/m³. K is less than semilocal functionals usually miss by in an insulator, so which direction is easier isn't settled.", "In meV per magnetic atom, the energy along [0.23 0 1] less that along [1 0 −0.05] is made of +0.0041 from spin–orbit coupling in second variation and +0.0012 from the dipolar fields of every atom's moment, an anion's too (without a sample's shape). Half the change in each element's spin–orbit energy is Sr −0.0002, F +0.0044. That splits what two elements cause together equally between them, and would add up to the first part if second order were exact.", "The remaining notes are on the crystal's structure and ground state.", "Learned potentials relaxed some other structures of this formula and put them higher, and DFT didn't calculate them, so one may still be lower."]}, "run_times": {"this_property": ["r²SCAN single point with force-theorem magnetic anisotropy, 2 runs (16 atoms, 50 k-points, spin-polarised): 20 s and 59 s (400-point k-mesh for the non-self-consistent bands) on 16 vCPUs (AMD EPYC).", "pymatgen, Ewald sums of magnetic dipoles: 1 s on 4 vCPUs (AMD EPYC).", "Together these used 21 vCPU-minutes."]}}